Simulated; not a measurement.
{"formula": "LaNi6Ga6", "space_group": "Immm", "property": "orbital make-up of the electronic states", "method": {"name": "r²SCAN, with Löwdin's projections of the states", "program": "our DFT code", "known_error": "In our tests on 61 crystals, our DFT code and VASP agreed within 0.05 eV on a centre and 1 point on a share nine times in ten, but another choice of orbitals often changes a share by 10 to 60% of itself, and typically moves a centre by 0.1 eV, or by 0.3 for an early metal's d and 0.7 for a metal's p."}, "notes": ["Our DFT code projects the states on free atoms' orbitals, made orthogonal by Löwdin's method, and our own script averages over energy, so counts and shares are approximate.", "A shell's centre is the mean energy of the middle 80% of its filled states, over all its element's atoms, and its marks are the means around their 10% and 90% points. Its count includes its share of the bonds, so a formally empty shell has one too.", "Energies are from the Fermi level, and states are counted down to −12 eV, or −17 for La 5d, Ga 4s and Ga 4p. A shell may have gaps between its marks, so its centre is a mean and needn't be a level. Weight in a distant band can pull a mark far out, and the centre too.", "Densities of states are of both spins, and are converged to about 5%, except beside narrow peaks and in dips. Those at the Fermi level are averaged over about 0.1 eV, so beside a steep edge they take in its tail.", "The rest of the states lies in shells that aren't named, such as most elements' outer s, or in no orbital, as between the atoms. Most metals' empty p shells aren't projected on, so their neighbours' counts and shares take in part of that weight.", "The d shell of La is wide enough to take in part of the neighbours' states, so its weight in the filled states and at the Fermi level can be too high.", "The f shell of La is empty in the free atom, so its count is mixed in from other states, and its weight in the filled states and at the Fermi level depends much on the projection."], "structure": {"cell": {"a": 4.991, "b": 8.338, "c": 8.682}, "sites": [["La", "2a", 0, 0, 0], ["Ni", "4h", 0, 0.2595, 0.5], ["Ni", "8k", 0.25, 0.25, 0.25], ["Ga", "4g", 0, 0.3468, 0], ["Ga", "4i", 0, 0, 0.3496], ["Ga", "4j", 0.5, 0, 0.1983]], "relaxed_in": "r²SCAN", "starting_structure": "a calculated one from the Alexandria database"}, "values": {"filled_shells": {"La 5d": {"electrons_per_atom": 2.6, "centre_eV": -3.19, "lower_mark_eV": -7.2, "upper_mark_eV": -0.5}, "La 4f": {"electrons_per_atom": 0.2, "centre_eV": -2.03, "lower_mark_eV": -4.7, "upper_mark_eV": -0.4}, "Ni 3d": {"electrons_per_atom": 8.8, "centre_eV": -2.02, "lower_mark_eV": -3.5, "upper_mark_eV": -0.9}, "Ga 4s": {"electrons_per_atom": 1.2, "centre_eV": -6.66, "lower_mark_eV": -10.2, "upper_mark_eV": -2.4}, "Ga 4p": {"electrons_per_atom": 2.2, "centre_eV": -3.94, "lower_mark_eV": -9.1, "upper_mark_eV": -0.8}}, "states_at_the_fermi_level_per_eV_per_atom": 0.53, "mean_states_per_eV_per_atom_in_ranges_from_the_fermi_level": {"−1.5 to 0 eV": 1.12, "−0.3 to 0 eV": 0.53, "0 to 0.3 eV": 0.68, "0 to 1.5 eV": 0.4}, "shares_at_the_fermi_level_percent": {"Ni 3d": 51, "Ga 4p": 31, "La 5d": 8, "Ga 4s": 3, "La 4f": 1, "the rest": 5}, "states_at_the_fermi_level_per_eV_per_atom_of_its_element": {"La 5d": 0.58, "La 4f": 0.071, "Ni 3d": 0.59, "Ga 4s": 0.038, "Ga 4p": 0.35}}, "ground_state": {"method": "r²SCAN", "program": "our DFT code", "energy_above_hull_meV_per_atom": 64, "magnetic_order": "none"}, "notes_on_the_results": {"notes": ["Within 1.5 eV of the Fermi level the density of states, per eV and atom and averaged over about 0.1 eV, is highest (2.65) at −1.20 eV. It stays above half of that from −2.88 to −0.98 eV, which reaches beyond those 1.5 eV. Within 1.5 eV of the Fermi level it is lowest (0.29) at +1.45 eV."]}, "run_times": {"this_property": ["Our DFT code, r²SCAN single point with density of states (13 atoms, 8×8×8 k-mesh, 15×15×15 k-mesh for the density of states): 74 s on 16 vCPUs (AMD EPYC)."]}}